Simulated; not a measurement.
{"formula": "FrRbTl2Cl8", "space_group": "I-4", "property": "spin–orbit splittings at the band edges", "method": {"name": "r²SCAN with spin–orbit coupling", "program": "dft", "known_error": "In our tests on 11 semiconductors with no atom heavier than tellurium, r²SCAN's split-off energies were typically 5% under the measured ones (in Carrier and Wei, arXiv:cond-mat/0403409), while its gaps are usually too narrow, and its spin splittings have had only one test against measurement (Sakano et al., arXiv:1205.3005)."}, "notes": ["The bands, and so the gap, were made self-consistent with spin–orbit coupling, with no atom moved.", "Coordinates of k are in the reciprocal axes of the conventional cell.", "The remaining notes are on the crystal's structure and ground state.", "Nearly all the compounds of Fr from which the hull is built are copies of like elements' compounds, so a missing competing phase is likelier than usual.", "The gap of a halide in r²SCAN+rVV10 is typically 25 to 35% too narrow, by our tests."], "caution": "Some of these results are doubtful; see the notes after them.", "structure": {"cell": {"a": 7.273, "c": 15.522}, "sites": [["Fr", "2a", 0, 0, 0], ["Rb", "2c", 0, 0.5, 0.25], ["Tl", "2b", 0, 0, 0.5], ["Tl", "2d", 0, 0.5, 0.75], ["Cl", "8g", 0.1529, 0.232, 0.41], ["Cl", "8g", 0.1767, 0.7241, 0.8344]], "relaxed_in": "r²SCAN+rVV10", "starting_structure": "a guess, made by putting other elements into another crystal's structure, with its cell estimated from like compounds, by learned potentials and a fit to DFT's volumes"}, "values": {"r²SCAN_gap_without_the_coupling_eV": 2.95, "r²SCAN_gap_with_the_coupling_eV": 2.91, "valence_top_at": "near k = (0.15, 0.02, 0)", "conduction_bottom_at": "Γ", "valence_spin_splitting_meV": 20, "valence_spin_splitting_coefficient_α_eV_Å": 0.07, "conduction_spin_splitting_meV": 0, "conduction_spin_splitting_coefficient_α_eV_Å": "under 0.05"}, "ground_state": {"method": "r²SCAN+rVV10", "program": "dft", "energy_above_hull_meV_per_atom": 42, "magnetic_order": "none"}, "notes_on_the_results": {"notes": ["Without the coupling, the valence edge at Γ has three levels within 2.0 meV. With it, the second pair of levels there lies 7.9 meV lower than the first, and the third 106 meV lower. The closest fit to one threefold level has a split-off energy of 102 meV. That doesn't count as a value, since without the coupling another level lies only 162 meV beyond them, and may be among those pairs.", "Without the coupling, the conduction edge isn't a threefold level that lies clear of the other bands, so it gets no split-off energy.", "Spins at the valence edge: the band's two branches lie 20 meV apart. The edge lies 0.127 Å⁻¹ from Γ, where time reversal makes them meet, and 2.7 meV higher than the band there. Near Γ they part by 2αk, with a linear coefficient α of 0.07 eV Å across [0 0 1] and next to nothing along it. The spins turn the opposite way to k as k goes round the point, in Dresselhaus's pattern. Their component along any one axis makes up at most 50% of their squared length, with each direction of k weighted by its splitting squared. Rashba's pattern makes up 0% of the spins' squared length, with the same weights.", "Spins at the conduction edge: the band's two branches lie within 1 meV of each other. Near Γ they have no splitting that is linear in k, or one with a coefficient under 0.05 eV Å."]}, "run_times": {"this_property": ["r²SCAN single point, 2 runs (12 atoms): 18 s (32 k-points) and 61 s (5×5×5 k-mesh) on 4 vCPUs (Intel Xeon).", "r²SCAN single point with band energies, 2 runs (12 atoms, 32 k-points): 32 s (bands at 3 k-points) and 48 s (bands at 24 k-points) on 4 vCPUs (Intel Xeon).", "r²SCAN+SOC single point with band energies (12 atoms, 32 k-points, with a search for the band edges over many further k-points): 5.6 min on 16 vCPUs (Intel Xeon).", "Together these used 1.7 vCPU-hours."]}}